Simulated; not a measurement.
{"series": "a proton that crosses the interface in a stack of Si₄O₅N₂ on Si(001)", "what_changes": "the site", "about": "These values are gathered from the members' own records, and the series may have further members that aren't given here. A pair of members is compared in the methods that have both. The methods disagree on it if two put it in opposite orders, each by more than any stated margin, and it's otherwise too close to tell if one is within that margin. Signs are counted likewise. A percentage is null where the mean size is within the margin. Agreement between methods doesn't show that they're right.", "quantities": [{"quantity": "the barrier from the start, in eV", "methods_and_checks": ["Plane-wave PAW DFT, with waves that fade out about a cutoff of 510 eV and end at 561, the one k-point (¼, ¼, ¼) and 0.01 eV of Gaussian smearing. A learned potential proposed each route, and r²SCAN and HSE06 each relaxed its ends and its elastic band, unless a member's note says otherwise. The other hybrids are single points on HSE06's path, and the other functionals on r²SCAN's. Each member has its own lowest route, so the partner atoms can differ, as well as what the series changes. A route has a start and an end. Each is this route's own local minimum, with the reactants or the products side by side, and their lowest form can lie well under it. Against 10 measured activation energies of H₂'s reaction with dangling bonds and of the H's loss, with zero-point terms, HSE06 was 0.35 eV off on average (16% of their size). That missed our marks, but beat predicting no change between like cases. The others' mean misses were: HISS 0.36 eV (17%), r²SCAN 0.39 eV (18%). At the Si and Ge of a channel, its barriers counted from H₂ in the gas were on average 0.33 eV too low (21%), and its energies to free an H atom 0.48 eV too high (18%). Some of the measured barriers count from H₂ dissolved in the oxide, which could move that first error by 0.1 eV (6%) either way. Those are all in Si, SiGe, SiC or SiO₂, and no other material's, passivant's or step's energy was checked."], "members": [{"member": "one of the stack's own N atoms, at N136, 0.6 Å into the Si from interface 1, Si(001) under Si₄O₅N₂", "note": "In r²SCAN another route's end, with the products placed otherwise, lies 0.28 eV under this one's, so the barrier from there is that much higher.", "HSE06": 1.39, "HISS": 1.58, "r²SCAN": 1.37}, {"member": "one of the stack's own N atoms, at N142, 0.1 Å into the amorphous Si₄O₅N₂ from interface 2, Si(001) under Si₄O₅N₂", "note": "In r²SCAN another route's start, with the reactants placed otherwise, lies 0.34 eV under this one's, so the barrier from there is that much higher.", "HSE06": 1.36, "HISS": 1.62, "r²SCAN": 1.31}, {"member": "one of the stack's own O atoms, at O121, 0.6 Å into the Si from interface 2, Si(001) under Si₄O₅N₂", "note": "In HSE06 and r²SCAN the program warned that an end may lie above its minimum, which would make the barrier from it too low. In HSE06 the path passes a well of at least 0.24 eV, so it is more than one step, and only one of its tops was climbed. In HSE06 the path dips at least 0.18 eV under its end on that side of the top, so the barrier from that dip is higher. In r²SCAN another route's start, with the reactants placed otherwise, lies 0.18 eV under this one's, so the barrier from there is that much higher.", "HSE06": 1.63, "HISS": 1.82, "r²SCAN": 1.59}, {"member": "one of the stack's own O atoms, at O199, 0.2 Å into the Si from interface 1, Si(001) under Si₄O₅N₂", "note": "In HSE06 and r²SCAN the program warned that an end may lie above its minimum, which would make the barrier from it too low. In HSE06 the path passes a well of at least 0.35 eV, so it is more than one step, and only one of its tops was climbed. In r²SCAN the path passes a well of at least 0.49 eV, so it is more than one step, and only one of its tops was climbed. In r²SCAN another route's start, with the reactants placed otherwise, lies 0.35 eV under this one's, so the barrier from there is that much higher.", "HSE06": 0.88, "HISS": 1.03, "r²SCAN": 0.88}, {"member": "one of the stack's own O atoms, at O201, 0.5 Å into the amorphous Si₄O₅N₂ from interface 2, Si(001) under Si₄O₅N₂", "HSE06": 1.54, "HISS": 1.74, "r²SCAN": 1.51}], "agreement": {"margin": 0.05, "all methods": {"on_each_member's_sign": {"agree": 5, "disagree": 0}, "on_each_pair's_order": {"agree": 9, "disagree": 0, "too_close_to_tell": 1}}, "HISS against HSE06": {"on_each_member's_sign": {"agree": 5, "disagree": 0}, "on_each_pair's_order": {"agree": 9, "disagree": 0, "too_close_to_tell": 1}, "mean_difference": 0.198, "mean_absolute_difference_as_percent_of_the_mean_size": 14.6, "mean_absolute_difference_in_changes_between_members_as_percent_of_their_mean_size": 13.7}, "r²SCAN against HSE06": {"on_each_member's_sign": {"agree": 5, "disagree": 0}, "on_each_pair's_order": {"agree": 9, "disagree": 0, "too_close_to_tell": 1}, "mean_difference": -0.028, "mean_absolute_difference_as_percent_of_the_mean_size": 2.1, "mean_absolute_difference_in_changes_between_members_as_percent_of_their_mean_size": 7.1}}}, {"quantity": "the reverse barrier, in eV", "methods_and_checks": ["Plane-wave PAW DFT, with waves that fade out about a cutoff of 510 eV and end at 561, the one k-point (¼, ¼, ¼) and 0.01 eV of Gaussian smearing. A learned potential proposed each route, and r²SCAN and HSE06 each relaxed its ends and its elastic band, unless a member's note says otherwise. The other hybrids are single points on HSE06's path, and the other functionals on r²SCAN's. Each member has its own lowest route, so the partner atoms can differ, as well as what the series changes. A route has a start and an end. Each is this route's own local minimum, with the reactants or the products side by side, and their lowest form can lie well under it. Against 10 measured activation energies of H₂'s reaction with dangling bonds and of the H's loss, with zero-point terms, HSE06 was 0.35 eV off on average (16% of their size). That missed our marks, but beat predicting no change between like cases. The others' mean misses were: HISS 0.36 eV (17%), r²SCAN 0.39 eV (18%). At the Si and Ge of a channel, its barriers counted from H₂ in the gas were on average 0.33 eV too low (21%), and its energies to free an H atom 0.48 eV too high (18%). Some of the measured barriers count from H₂ dissolved in the oxide, which could move that first error by 0.1 eV (6%) either way. Those are all in Si, SiGe, SiC or SiO₂, and no other material's, passivant's or step's energy was checked."], "members": [{"member": "one of the stack's own N atoms, at N136, 0.6 Å into the Si from interface 1, Si(001) under Si₄O₅N₂", "note": "In r²SCAN another route's end, with the products placed otherwise, lies 0.28 eV under this one's, so the barrier from there is that much higher.", "HSE06": 1.24, "HISS": 1.36, "r²SCAN": 1.1}, {"member": "one of the stack's own N atoms, at N142, 0.1 Å into the amorphous Si₄O₅N₂ from interface 2, Si(001) under Si₄O₅N₂", "note": "In r²SCAN another route's start, with the reactants placed otherwise, lies 0.34 eV under this one's, so the barrier from there is that much higher.", "HSE06": 1.98, "HISS": 2.18, "r²SCAN": 1.83}, {"member": "one of the stack's own O atoms, at O121, 0.6 Å into the Si from interface 2, Si(001) under Si₄O₅N₂", "note": "In HSE06 and r²SCAN the program warned that an end may lie above its minimum, which would make the barrier from it too low. In HSE06 the path passes a well of at least 0.24 eV, so it is more than one step, and only one of its tops was climbed. In HSE06 the path dips at least 0.18 eV under its end on that side of the top, so the barrier from that dip is higher. In r²SCAN another route's start, with the reactants placed otherwise, lies 0.18 eV under this one's, so the barrier from there is that much higher.", "HSE06": 1.55, "HISS": 1.68, "r²SCAN": 1.4}, {"member": "one of the stack's own O atoms, at O199, 0.2 Å into the Si from interface 1, Si(001) under Si₄O₅N₂", "note": "In HSE06 and r²SCAN the program warned that an end may lie above its minimum, which would make the barrier from it too low. In HSE06 the path passes a well of at least 0.35 eV, so it is more than one step, and only one of its tops was climbed. In r²SCAN the path passes a well of at least 0.49 eV, so it is more than one step, and only one of its tops was climbed. In r²SCAN another route's start, with the reactants placed otherwise, lies 0.35 eV under this one's, so the barrier from there is that much higher.", "HSE06": 1.16, "HISS": 1.28, "r²SCAN": 1.04}, {"member": "one of the stack's own O atoms, at O201, 0.5 Å into the amorphous Si₄O₅N₂ from interface 2, Si(001) under Si₄O₅N₂", "HSE06": 1.08, "HISS": 1.19, "r²SCAN": 0.94}], "agreement": {"margin": 0.05, "all methods": {"on_each_member's_sign": {"agree": 5, "disagree": 0}, "on_each_pair's_order": {"agree": 10, "disagree": 0}}, "HISS against HSE06": {"on_each_member's_sign": {"agree": 5, "disagree": 0}, "on_each_pair's_order": {"agree": 10, "disagree": 0}, "mean_difference": 0.136, "mean_absolute_difference_as_percent_of_the_mean_size": 9.7, "mean_absolute_difference_in_changes_between_members_as_percent_of_their_mean_size": 8.7}, "r²SCAN against HSE06": {"on_each_member's_sign": {"agree": 5, "disagree": 0}, "on_each_pair's_order": {"agree": 10, "disagree": 0}, "mean_difference": -0.14, "mean_absolute_difference_as_percent_of_the_mean_size": 10.0, "mean_absolute_difference_in_changes_between_members_as_percent_of_their_mean_size": 3.2}}}, {"quantity": "the reaction energy, in eV", "methods_and_checks": ["Plane-wave PAW DFT, with waves that fade out about a cutoff of 510 eV and end at 561, the one k-point (¼, ¼, ¼) and 0.01 eV of Gaussian smearing. A learned potential proposed each route, and r²SCAN and HSE06 each relaxed its ends and its elastic band, unless a member's note says otherwise. The other hybrids are single points on HSE06's path, and the other functionals on r²SCAN's. Each member has its own lowest route, so the partner atoms can differ, as well as what the series changes. A route has a start and an end. Each is this route's own local minimum, with the reactants or the products side by side, and their lowest form can lie well under it. Against 10 measured activation energies of H₂'s reaction with dangling bonds and of the H's loss, with zero-point terms, HSE06 was 0.35 eV off on average (16% of their size). That missed our marks, but beat predicting no change between like cases. The others' mean misses were: HISS 0.36 eV (17%), r²SCAN 0.39 eV (18%). At the Si and Ge of a channel, its barriers counted from H₂ in the gas were on average 0.33 eV too low (21%), and its energies to free an H atom 0.48 eV too high (18%). Some of the measured barriers count from H₂ dissolved in the oxide, which could move that first error by 0.1 eV (6%) either way. Those are all in Si, SiGe, SiC or SiO₂, and no other material's, passivant's or step's energy was checked."], "members": [{"member": "one of the stack's own N atoms, at N136, 0.6 Å into the Si from interface 1, Si(001) under Si₄O₅N₂", "note": "In r²SCAN another route's end, with the products placed otherwise, lies 0.28 eV under this one's, so the barrier from there is that much higher.", "HSE06": 0.15, "HISS": 0.22, "r²SCAN": 0.27}, {"member": "one of the stack's own N atoms, at N142, 0.1 Å into the amorphous Si₄O₅N₂ from interface 2, Si(001) under Si₄O₅N₂", "note": "In r²SCAN another route's start, with the reactants placed otherwise, lies 0.34 eV under this one's, so the barrier from there is that much higher.", "HSE06": -0.62, "HISS": -0.56, "r²SCAN": -0.52}, {"member": "one of the stack's own O atoms, at O121, 0.6 Å into the Si from interface 2, Si(001) under Si₄O₅N₂", "note": "In HSE06 and r²SCAN the program warned that an end may lie above its minimum, which would make the barrier from it too low. In HSE06 the path passes a well of at least 0.24 eV, so it is more than one step, and only one of its tops was climbed. In HSE06 the path dips at least 0.18 eV under its end on that side of the top, so the barrier from that dip is higher. In r²SCAN another route's start, with the reactants placed otherwise, lies 0.18 eV under this one's, so the barrier from there is that much higher.", "HSE06": 0.07, "HISS": 0.14, "r²SCAN": 0.19}, {"member": "one of the stack's own O atoms, at O199, 0.2 Å into the Si from interface 1, Si(001) under Si₄O₅N₂", "note": "In HSE06 and r²SCAN the program warned that an end may lie above its minimum, which would make the barrier from it too low. In HSE06 the path passes a well of at least 0.35 eV, so it is more than one step, and only one of its tops was climbed. In r²SCAN the path passes a well of at least 0.49 eV, so it is more than one step, and only one of its tops was climbed. In r²SCAN another route's start, with the reactants placed otherwise, lies 0.35 eV under this one's, so the barrier from there is that much higher.", "HSE06": -0.28, "HISS": -0.25, "r²SCAN": -0.16}, {"member": "one of the stack's own O atoms, at O201, 0.5 Å into the amorphous Si₄O₅N₂ from interface 2, Si(001) under Si₄O₅N₂", "HSE06": 0.46, "HISS": 0.55, "r²SCAN": 0.57}], "agreement": {"margin": 0.05, "all methods": {"on_each_member's_sign": {"agree": 5, "disagree": 0}, "on_each_pair's_order": {"agree": 10, "disagree": 0}}, "HISS against HSE06": {"on_each_member's_sign": {"agree": 5, "disagree": 0}, "on_each_pair's_order": {"agree": 10, "disagree": 0}, "mean_difference": 0.064, "mean_absolute_difference_as_percent_of_the_mean_size": 20.3, "mean_absolute_difference_in_changes_between_members_as_percent_of_their_mean_size": 5.0}, "r²SCAN against HSE06": {"on_each_member's_sign": {"agree": 5, "disagree": 0}, "on_each_pair's_order": {"agree": 10, "disagree": 0}, "mean_difference": 0.114, "mean_absolute_difference_as_percent_of_the_mean_size": 36.1, "mean_absolute_difference_in_changes_between_members_as_percent_of_their_mean_size": 1.9}}}]}